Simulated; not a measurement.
{"formula": "YF3", "space_group": "Pnma", "property": "relaxed structure and ground state", "method": {"name": "rVV10", "program": "VASP 6.6.1", "in_general": "The crystal is relaxed with density functional theory in VASP, a plane-wave PAW code, using rVV10, a nonlocal van der Waals functional, with spin. DFT starts from a learned potential's guess (PET-MAD or PET-OMat) where that lies near the starting structure, and from the starting structure too where the guess goes far. A few collinear magnetic orders are tried wherever a moment survives, and the relaxation keeps the starting symmetry unless such an order lowers it. All this is at 0 K, for perfectly ordered crystals, without zero-point energy, spin–orbit coupling or a Hubbard U. VASP gives the energies, forces and stresses, and our own optimiser moves the atoms and the cell, with the stress corrected for the finite cutoff."}, "structure": {"cell": {"a": 6.402, "b": 6.921, "c": 4.424}, "sites": [["Y", "4c", 0.1317, 0.25, 0.0583], ["F", "4c", 0.4783, 0.25, 0.911], ["F", "8d", 0.1656, 0.563, 0.8776]], "relaxed_in": "rVV10", "starting_structure": "a measured one from the Crystallography Open Database", "before_relaxation": {"space_group": "Pnma", "cell": {"a": 6.353, "b": 6.85, "c": 4.393}, "sites": [["Y", "4c", 0.134, 0.25, 0.059], ["F", "4c", 0.472, 0.25, 0.899], ["F", "8d", 0.165, 0.56, 0.863]]}}, "values": {"volume_Å3_per_atom": 12.25, "density_g_per_cm3": 4.94, "formation_energy_eV_per_atom": -4.325, "band_gap_eV": 7.61, "least_direct_gap_eV": 7.66, "magnetic_order": "none"}, "measured": ["Measured at an unlisted temperature: a = 6.353 Å, b = 6.850 Å and c = 4.393 Å (Zalkin and Templeton, Journal of the American Chemical Society 75, 2453, 1953; COD 4124705). The relaxed volume is 2.5% larger. In the measured cell, the relaxed fractional coordinates put every atom within 0.07 Å of its measured place."], "notes_on_the_results": {"notes": ["Relaxed YF₃: space group Pnma, 16 atoms in the primitive cell, 12.25 Å³ per atom, 4.94 g/cm³", "Neighbours: Y has 9 F at 2.30 to 2.55 Å. F1 has 3 Y (1 at 2.30, 1 at 2.31 and 1 at 2.55 Å). F2 has 3 Y (1 at 2.31 and 2 at 2.32 Å). The shortest Y–Y distance is 3.62 Å.", "Formation energy: −4.325 eV per atom, from hcp Y (space group P6_3/mmc) and F₂ molecules.", "Magnetism: no moments survive from a start with parallel spins.", "Band gap (rVV10): 7.61 eV, indirect, from the zone-boundary point k = (0, 0, 0.5) to Γ. The least direct gap is 7.66 eV, at Γ. Here k is in the reciprocal axes of the conventional cell."]}, "run_times": {"this_calculation": ["VASP, rVV10 single point, 2 runs (16 atoms): 62 s (120 k-points) and 4.4 min (24 k-points, spin-polarised, light settings) on 32 vCPUs.", "The learned potential PET-OMat, finite-difference Hessian to precondition DFT's relaxation (16 atoms): 11 s on 4 vCPUs (AMD EPYC).", "VASP, rVV10 relaxation (16 atoms, 24 k-points, 5 steps): 3.9 min on 32 vCPUs (AMD EPYC).", "VASP, rVV10 single point with band energies (16 atoms, 48 k-points, bands at 106 k-points): 64 s on 32 vCPUs (AMD EPYC).", "Together these used 5.5 vCPU-hours."]}}